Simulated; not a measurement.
{"formula": "Ti2MnPdPt2Al2", "space_group": "P-4m2", "property": "relaxed structure and formation energy", "method": {"name": "r²SCAN", "program": "dft", "known_error": "On magnetic metals in our tests, it missed measured formation enthalpies by 0.08 eV per atom and volumes by 2% on average. Its competing phases and elements may have used any of our builds. Put on one zero, their energies agreed within 0.13 meV per atom in nine of ten, but about one magnetic run in fifty ended in another state."}, "notes": ["The values with spin–orbit coupling rest on a further run, with no atom moved and the spins started along c. All the others leave it out.", "The hull is built from a list of measured and predicted phases of these elements, in the same method. Most of those were relaxed by a learned potential and then loosely by DFT, which in a few left the potential's cell as it was.", "In our tests the cohesive energies of 22 transition metals missed by 0.4 eV per atom on average, and a compound carries its elements' errors in proportion.", "The states at the Fermi level are averaged over about 0.1 eV.", "A label such as Pt1 counts that element's sites, in the structure's order.", "Our list of phases has no other structure of this formula, so none was compared.", "r²SCAN can give a metal moments that are too large, or that the real one lacks, and can choose the wrong order."], "structure": {"cell": {"a": 4.368, "c": 6.194}, "sites": [["Ti", "2g", 0, 0.5, 0.2455], ["Mn", "1a", 0, 0, 0], ["Pd", "1c", 0.5, 0.5, 0.5], ["Pt", "1b", 0.5, 0.5, 0], ["Pt", "1d", 0, 0, 0.5], ["Al", "2g", 0, 0.5, 0.748]], "relaxed_in": "r²SCAN", "before_relaxation": {"source": "a calculated one from the Open Quantum Materials Database", "space_group": "P-4m2", "cell": {"a": 4.329, "c": 6.211}, "sites": [["Ti", "2g", 0, 0.5, 0.2364], ["Mn", "1a", 0, 0, 0], ["Pd", "1c", 0.5, 0.5, 0.5], ["Pt", "1b", 0.5, 0.5, 0], ["Pt", "1d", 0, 0, 0.5], ["Al", "2g", 0, 0.5, 0.7492]]}}, "values": {"formation_energy_eV_per_atom": -0.834, "energy_above_hull_meV_per_atom": 47, "cohesive_energy_eV_per_atom": 5.24, "band_gap_eV": 0.0, "states_at_fermi_level_per_eV_per_atom": 0.51, "unenhanced_sommerfeld_coefficient_mJ_per_K2_per_mol_of_atoms": 1.21, "density_g_per_cm3": 9.85, "volume_Å3_per_atom": 14.77, "magnetic_order": "antiferromagnetic", "kind_of_order_is_decided_in_this_method": true, "net_moment_μB_per_formula_unit": 0.0, "formation_energy_with_spin_orbit_eV_per_atom": -0.829, "band_gap_with_spin_orbit_eV": 0.0, "states_at_fermi_level_with_spin_orbit_per_eV_per_atom": 0.52, "dimensions_of_bonding": 3, "is_polar": false, "nearest_neighbours_Å": {"Ti–Mn": 2.66, "Ti–Pt": 2.66, "Pd–Al": 2.67, "Pt–Al": 2.67}, "neighbours": {"Ti": "2 Mn at 2.66 Å, 4 Pt (2 at 2.66 and 2 at 2.69 Å), 2 Pd at 2.69 Å and 6 Al (1 at 3.08, 4 at 3.09 and 1 at 3.11 Å)", "Mn": "4 Ti at 2.66 Å, 4 Al at 2.68 Å and 6 Pt (4 at 3.09 and 2 at 3.10 Å)", "Pd": "4 Al at 2.67 Å, 4 Ti at 2.69 Å and 6 Pt (4 at 3.09 and 2 at 3.10 Å)", "Pt1": "4 Ti at 2.66 Å, 4 Al at 2.68 Å, 4 Mn at 3.09 Å and 2 Pd at 3.10 Å", "Pt2": "4 Al at 2.67 Å, 4 Ti at 2.69 Å, 4 Pd at 3.09 Å and 2 Mn at 3.10 Å", "Al": "2 Pd at 2.67 Å, 4 Pt (2 at 2.67 and 2 at 2.68 Å), 2 Mn at 2.68 Å and 6 Ti (1 at 3.08, 4 at 3.09 and 1 at 3.11 Å)"}, "lowest_mixture_of_other_formulas": [{"formula": "TiPtAl", "space_group": "P-62c", "share_of_atoms": 0.75, "formation_energy_eV_per_atom": -0.994, "structure_is_by_analogy": true}, {"formula": "MnPd", "space_group": "P4/mmm", "share_of_atoms": 0.25, "formation_energy_eV_per_atom": -0.544, "structure_is_from": "the Materials Project"}], "energy_above_that_mixture_meV_per_atom": 47}, "notes_on_the_results": {"notes": ["DFT reaches this structure both by itself and after a learned potential has taken the relaxation's first steps. No distortion of lower symmetry was looked for, except any that an order of spins or orbitals brings, so the crystal may be unstable against one.", "The formation energy is relative to ω-Ti (lower in r²SCAN than its usual form), antiferromagnetic δ-Mn (lower in r²SCAN than its usual form), fcc Pd (ferromagnetic in r²SCAN, unlike the real metal; the moments lower that metal by about 10 meV per Pd atom), fcc Pt and fcc Al."]}, "run_times": {"relaxation_and_ground_state": ["The learned potential PET-OMat, first guess at the structure, which DFT may not use (8 atoms): 8 s on 4 vCPUs (Intel Xeon).", "r²SCAN single point, 22 runs: from 11 s (8 atoms, 384 k-points, light settings) to 45 s (8 atoms, 720 k-points, spin-polarised) on 4 vCPUs (AMD EPYC), summing to 11 min.", "r²SCAN single point, 11 runs (16 atoms, spin-polarised): from 15 s (200 k-points, light settings) to 45 s (360 k-points) on 16 vCPUs (AMD EPYC), summing to 4.4 min.", "r²SCAN relaxation, 12 runs (spin-polarised): from 16 s (8 atoms, 288 k-points, 5 steps) to 78 s (16 atoms, 360 k-points, 5 steps) on 16 vCPUs (AMD EPYC), summing to 5.7 min.", "r²SCAN relaxation (8 atoms, 150 k-points, spin-polarised, 5 steps): 23 s on 4 vCPUs (AMD EPYC).", "r²SCAN single point, 8 runs (8 atoms, spin-polarised): from 20 s (72 k-points) to 84 s (392 k-points, light settings) on 4 vCPUs (AMD EPYC), summing to 7.7 min.", "r²SCAN single point with band energies (16 atoms, 360 k-points, bands at 100 k-points, spin-polarised): 40 s on 16 vCPUs (AMD EPYC).", "r²SCAN single point with density of states (16 atoms, 5×5×5 k-mesh, 10×10×10 k-mesh for the density of states, spin-polarised): 22 s on 16 vCPUs (AMD EPYC).", "r²SCAN+SOC single point with density of states (16 atoms, 5×5×5 k-mesh, 10×10×10 k-mesh for the density of states): 60 s on 16 vCPUs (AMD EPYC).", "Together these used 4.5 vCPU-hours."]}}